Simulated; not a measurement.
{"material": "amorphous Sb₃₇Se₅₁S₁₂", "family": "selector and phase-change alloys", "design": {"base": "Se", "second": "S", "second_percent": 12, "third": "Sb", "third_percent": 37, "fourth": null, "fourth_percent": 0}, "nominal_atomic_percent": {"S": 12.0, "Sb": 37.0, "Se": 51.0}, "method": "One cell of this glass. A learned potential (a NEP) made a melt of about 100 atoms at 1400 K. The DFT code then cooled it on r²SCAN+rVV10's own forces, from 1200 to 300 K at 14 K/ps under 0.3 GPa, at Γ, with large-core PAW datasets, a cutoff of 300 eV, a smearing of 0.15 eV, steps of 7 fs and a loose convergence of the electrons. It then relaxed the atoms and the volume at 0 K, with its usual datasets. One cell's values scatter about the glass's. The load was chosen to bring six trial glasses near their measured densities when a learned potential cooled them. So fast a quench leaves more disorder than a real glass has, and the composition may really crystallise or unmix. The DFT code calculated the cells in r²SCAN+rVV10 at Γ, without spin. A cell counts as relaxed if no force is over 0.15 eV/Å. A learned potential proposes how the ions follow a strain or a field, and directions in which it slides are pinned. That can leave one cell's modulus a fifth too high. The moduli are Voigt's averages, an upper bound. Neighbours are counted within 0.4 Å of the sum of their covalent radii but not across four-membered rings, and their means are over the atoms. The mean bond length averages each kind of bond's median. The formation energy is from the elements' crystals, in the same build and at the same cutoff but on their own k-meshes, with no correction. The electrons' responses are plain r²SCAN's. ε∞ and the Born charges are by perturbation theory, on a shifted 2×2×2 mesh. The spectrum is the DFT code's, of independent electrons on a 2×2×2 mesh, with the empty bands raised by HSE06's shift. Tauc's line is fitted where α is 100,000 to 400,000 per cm. The index is at 1550 nm, from that spectrum alone. The index leaves out the defects' absorption, below the Tauc gap or under 0.25 eV in r²SCAN. From that cut up to the foot of the range of Tauc's fit, or to 0.2 eV above the cut if that is higher, ε₂ is capped by a curve of Tauc's form, (1 − cut/E)², which is scaled to meet the spectrum there, so that ε₂ falls to zero with no step. That shape is a choice. The cut, and the share of ε₂ that the cap keeps, are the whole glass's. A nearly gapless cell's index can be a fifth from the others'. In plain r²SCAN this cell's gap is 1.28 eV at Γ, but 1.21 eV on the spectrum's mesh, so a gap at Γ overstates its band gap.", "check_against_measurements": "None of these values has been checked against measurements.", "atoms_in_the_cell": {"S": 12, "Sb": 36, "Se": 50}, "density_g_per_cm3": 4.846, "youngs_modulus_gpa": null, "mean_coordination": 2.49, "mean_bond_length_angstrom": 2.588, "formation_energy_ev_per_atom": -0.16, "static_dielectric_constant": 20.006, "refractive_index": 3.035, "tauc_gap_ev": 1.519, "bulk_modulus_gpa": null, "shear_modulus_gpa": null, "electronic_dielectric_constant": 9.234, "hse06_gap_between_levels_at_gamma_ev": 1.659, "failures": [], "structure_relaxed_by_dft": {"cubic_cell_side_angstrom": 14.401, "positions_angstrom": {"S": [[11.442, 3.877, 13.1], [12.844, 14.169, 9.067], [7.158, 13.287, 9.836], [2.768, 0.072, 6.127], [5.776, 11.237, 1.753], [0.169, 2.407, 6.408], [1.092, 5.644, 6.277], [2.474, 9.757, 1.228], [4.296, 11.259, 12.33], [13.602, 4.576, 3.669], [13.919, 11.013, 9.894], [12.215, 6.214, 1.272]], "Sb": [[3.633, 10.704, 6.504], [14.08, 7.644, 13.336], [1.796, 5.929, 10.943], [4.535, 8.894, 2.375], [10.261, 6.768, 14.165], [3.779, 6.389, 14.197], [7.967, 1.207, 4.51], [10.129, 4.613, 9.612], [12.876, 5.17, 5.98], [12.619, 1.751, 10.473], [0.703, 9.395, 8.518], [9.979, 11.811, 3.808], [4.838, 13.736, 9.255], [9.51, 2.386, 13.357], [5.887, 5.35, 2.679], [12.782, 12.63, 13.249], [7.285, 9.826, 10.951], [5.457, 12.607, 13.991], [11.23, 9.232, 10.779], [8.726, 6.907, 6.737], [3.239, 2.396, 11.658], [1.325, 3.889, 4.67], [6.927, 2.64, 10.243], [0.686, 13.149, 9.289], [3.099, 2.295, 7.252], [12.782, 3.844, 0.827], [1.96, 11.614, 13.033], [2.057, 11.892, 2.422], [9.442, 6.87, 3.041], [6.028, 6.73, 9.345], [0.369, 0.143, 5.544], [10.742, 2.166, 4.618], [4.74, 1.906, 3.269], [8.022, 11.852, 7.914], [12.818, 14.232, 2.038], [8.902, 12.977, 12.515]], "Se": [[7.83, 4.076, 12.29], [7.059, 2.195, 2.173], [11.006, 2.173, 1.996], [3.304, 2.787, 1.229], [0.963, 4.987, 13.178], [8.065, 10.586, 5.086], [12.478, 7.755, 5.717], [9.261, 13.991, 6.96], [9.89, 8.972, 5.441], [11.717, 2.955, 8.377], [5.516, 1.387, 7.801], [4.626, 12.274, 3.32], [5.912, 7.808, 0.463], [12.504, 6.58, 11.436], [10.125, 1.073, 11.144], [7.219, 8.635, 8.01], [10.149, 11.745, 10.609], [5.661, 12.376, 6.82], [0.703, 0.748, 3.024], [8.688, 5.172, 1.107], [13.509, 0.69, 14.146], [8.047, 4.03, 8.193], [9.011, 7.973, 11.456], [7.555, 10.813, 13.435], [2.775, 13.399, 0.365], [4.826, 3.898, 14.203], [0.129, 10.914, 6.393], [3.073, 10.443, 8.985], [3.286, 6.347, 2.391], [1.819, 1.828, 9.471], [12.127, 9.609, 13.174], [3.782, 6.839, 7.891], [10.862, 6.752, 8.268], [10.525, 12.707, 0.12], [4.739, 4.11, 10.308], [9.645, 8.788, 1.287], [10.166, 4.575, 5.056], [6.987, 7.242, 4.075], [11.051, 12.86, 5.956], [5.026, 4.004, 4.799], [13.927, 5.865, 9.681], [8.537, 13.687, 2.855], [1.512, 8.436, 11.604], [1.273, 13.808, 11.73], [5.096, 0.64, 11.773], [13.423, 8.595, 3.74], [5.303, 8.173, 11.361], [0.971, 9.505, 4.699], [4.274, 8.169, 6.052], [13.786, 11.685, 1.08]]}}, "notes_on_the_results": {"why_null": "Values of youngs_modulus_gpa, bulk_modulus_gpa and shear_modulus_gpa that aren't known to be sound are left out."}, "run_times": ["melt and quench on a learned NEP in LAMMPS, and an anneal on PET-MAD-S 1.6, of which only 4 hot melts are used here, 6 runs (98 to 102 atoms): 1,059 to 1,266 s each on 4 vCPUs (AMD EPYC).", "r²SCAN+rVV10 dynamics in the DFT code, for one of a quench's four stages, 16 runs (98 to 102 atoms): 229 to 456 s each on one H100.", "r²SCAN+rVV10 relaxation, 4 runs (98 to 102 atoms): 72 to 120 s each on 8 vCPUs (AMD EPYC).", "r²SCAN optical spectrum and HSE06 levels in the DFT code, 4 runs (98 to 102 atoms): 313 to 381 s each on 16 vCPUs (Intel Xeon).", "r²SCAN+rVV10 elastic constants in the DFT code, with the ions' moves proposed by the learned potential PET-MAD-S 1.6, 4 runs (98 to 102 atoms): 183 to 383 s each on 16 vCPUs (AMD EPYC, Intel Xeon).", "r²SCAN response to a field in the DFT code, 4 runs (98 to 102 atoms): 22 to 25 s each on one H100.", "r²SCAN+rVV10 force constants in the DFT code, along moves proposed by the learned potential PET-MAD-S 1.6, 4 runs (98 to 102 atoms): 139 to 387 s each on 16 vCPUs (AMD EPYC, Intel Xeon)."]}